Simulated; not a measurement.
{"formula": "SrSiO3", "space_group": "C2/c", "property": "relaxed structure and ground state", "method": {"name": "RPBE", "program": "dft", "in_general": "The crystal is relaxed with density functional theory in a plane-wave PAW code, using RPBE, a GGA functional, with spin. DFT starts from a learned potential's guess (PET-MAD or PET-OMat) where that lies near the starting structure, and from the starting structure too where the guess goes far. A few collinear magnetic orders are tried wherever a moment survives, and the relaxation keeps the starting symmetry unless such an order lowers it. All this is at 0 K, for perfectly ordered crystals, without zero-point energy, spin–orbit coupling, a Hubbard U or long-range dispersion forces."}, "values": {"volume_Å3_per_atom": 15.95, "density_g_per_cm3": 3.41, "formation_energy_eV_per_atom": -2.862, "band_gap_eV": 4.7, "least_direct_gap_eV": 4.76, "magnetic_order": "none"}, "structure": {"cell": {"a": 12.66, "b": 7.336, "c": 11.096, "beta": 111.75}, "sites": [["Sr", "4c", 0.25, 0.25, 0], ["Sr", "8f", 0.0881, 0.237, 0.4992], ["Si", "4e", 0, 0.8286, 0.25], ["Si", "8f", 0.1229, 0.4585, 0.2465], ["O", "4e", 0, 0.3694, 0.25], ["O", "8f", 0.0468, 0.0681, 0.8883], ["O", "8f", 0.1059, 0.3116, 0.748], ["O", "8f", 0.1276, 0.4076, 0.1071], ["O", "8f", 0.2205, 0.4073, 0.3847]], "relaxed_in": "RPBE", "starting_structure": "a measured one from the Crystallography Open Database", "before_relaxation": {"space_group": "C2/c", "cell": {"a": 12.333, "b": 7.146, "c": 10.885, "beta": 111.57}, "sites": [["Sr", "4c", 0.25, 0.25, 0], ["Sr", "8f", 0.0873, 0.2396, 0.4992], ["Si", "4e", 0, 0.8319, 0.25], ["Si", "8f", 0.1241, 0.4574, 0.246], ["O", "4e", 0, 0.369, 0.25], ["O", "8f", 0.0468, 0.0658, 0.8888], ["O", "8f", 0.1072, 0.3097, 0.7495], ["O", "8f", 0.1272, 0.4067, 0.1045], ["O", "8f", 0.222, 0.4059, 0.3832]]}}, "measured": ["Measured at 293 K: a = 12.333 Å, b = 7.146 Å, c = 10.885 Å and β = 111.57° (Nishi, Acta Crystallographica C, 1997; COD 2006166). The relaxed volume is 7.3% larger. In the measured cell, the relaxed fractional coordinates put every atom within 0.04 Å of its measured place."], "notes_on_the_results": {"notes": ["Relaxed SrSiO₃: space group C2/c, 30 atoms in the primitive cell, 15.95 Å³ per atom, 3.41 g/cm³", "Neighbours: Sr1 and Sr2 have 8 O at 2.51 to 2.84 Å. Si1 and Si2 have 4 O at 1.61 to 1.70 Å [SiO₄ tetrahedron, angles 105 to 125°]. O1 and O3 have 2 Si at 1.70 Å (135° apart) and 2 Sr at 2.74 to 2.75 Å. O2, O4 and O5 have 1 Si at 1.61 to 1.62 Å and 3 Sr at 2.51 to 2.84 Å. The shortest Si–Si distance is 3.14 Å and Sr–Si 3.39 Å.", "Formation energy: −2.862 eV per atom, from fcc Sr (space group Fm-3m, ferromagnetic in RPBE, unlike the real metal), Si (space group Fd-3m) and O₂ molecules.", "Magnetism: no moments survive from a start with parallel spins.", "Band gap (RPBE): 4.70 eV, indirect, from a point near k = (0.05, 0, −0.38) to Γ. At their nearest, the two edges' k-points lie 0.22 Å⁻¹ apart. The least direct gap is 4.76 eV, at Γ. Here k is in the reciprocal axes of the conventional cell."]}, "run_times": {"this_calculation": ["RPBE single point (30 atoms, 24 k-points, spin-polarised): 20 s on 4 vCPUs (AMD EPYC).", "RPBE single point (30 atoms, 75 k-points): 6 s on 16 vCPUs (AMD EPYC).", "RPBE relaxation (30 atoms, 24 k-points, 6 steps): 6 s on 16 vCPUs (AMD EPYC).", "RPBE single point with band energies, 2 runs (30 atoms, 24 k-points): 6 s (bands at 22 k-points) and 11 s (bands at 52 k-points) on 16 vCPUs (AMD EPYC).", "RPBE single point with band energies (30 atoms, 24 k-points, bands at 16 k-points): 20 s on 4 vCPUs (AMD EPYC).", "Together these used 10 vCPU-minutes."]}}